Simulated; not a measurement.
{"formula": "NaGaS2", "space_group": "I-42d", "property": "band gap", "method": {"name": "HSE06, without phonons or spin–orbit coupling, but for the values that name the coupling", "program": "dft", "known_error": "In our tests on 150 semiconductors to which it gave 1 to 4 eV, HSE06 missed the measured gap by 0.3 eV on average, and was up to about 1 eV too narrow in ionic ones."}, "structure": {"cell": {"a": 6.329, "c": 9.085}, "sites": [["Na", "4a", 0, 0, 0], ["Ga", "4b", 0, 0, 0.5], ["S", "8d", 0.3129, 0.25, 0.125]], "relaxed_in": "r²SCAN", "starting_structure": "a calculated one, made by putting other elements into a structure from the Materials Project or the Crystallography Open Database and relaxing it with the learned potential PET-OMat"}, "values": {"band_gap_eV": 3.8, "gap_type": "direct", "valence_top_at": "Γ", "conduction_bottom_at": "Γ", "least_direct_gap_eV": 3.8, "band_gap_with_spin_orbit_eV": 3.79}, "ground_state": {"method": "r²SCAN", "program": "dft", "energy_above_hull_meV_per_atom": 0, "band_gap_eV": 3.28, "magnetic_order": "none"}, "notes_on_the_results": {"notes": ["The gap with spin–orbit coupling is HSE06's, less the 0.01 eV that the coupling takes from the gap in r²SCAN on this structure."]}, "run_times": {"this_property": ["HSE06 single point with band energies (8 atoms, 3×3×3 k-mesh, bands at 2 k-points): 17 s on 16 vCPUs (AMD EPYC).", "r²SCAN+SOC single point with band energies (8 atoms, 75 k-points, with a search for the band edges over many further k-points): 18 s on 16 vCPUs (Intel Xeon).", "Together these used 9.3 vCPU-minutes.", "Of these, the runs added for a study of the band edges with spin–orbit coupling (methods run: r²SCAN+SOC) used 4.8 vCPU-minutes.", "A calculation may also rest on runs that weren't added for it."]}}